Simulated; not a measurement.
{"formula": "C19H11BrN2O3", "space_group": "P-1", "property": "spin–orbit splittings at the band edges", "method": {"name": "r²SCAN with spin–orbit coupling", "program": "dft", "known_error": "In our tests on 11 semiconductors with no atom heavier than tellurium, r²SCAN's split-off energies were typically 5% under the measured ones (in Carrier and Wei, arXiv:cond-mat/0403409), while its gaps are usually too narrow, and its spin splittings have had only one test against measurement (Sakano et al., arXiv:1205.3005)."}, "notes": ["The bands, and so the gap, were made self-consistent with spin–orbit coupling, with no atom moved.", "The crystal has an inversion, which with time reversal keeps every level twofold, so no band's spins are split.", "Coordinates of k are in the reciprocal axes of the conventional cell.", "The remaining notes are on the crystal's structure and ground state.", "In a crystal of molecules, the gap in r²SCAN+rVV10 was typically 35 to 45% narrower than by G₀W₀ in our tests."], "values": {"r²SCAN_gap_without_the_coupling_eV": 2.3, "r²SCAN_gap_with_the_coupling_eV": 2.3, "valence_top_at": "zone-boundary point k = (0, 0, 0.5)", "conduction_bottom_at": "Γ", "valence_spin_splitting_meV": 0, "valence_spin_splitting_coefficient_α_eV_Å": 0, "conduction_spin_splitting_meV": 0, "conduction_spin_splitting_coefficient_α_eV_Å": 0}, "structure": {"cell": {"a": 7.794, "b": 10.825, "c": 11.218, "alpha": 114.68, "beta": 104.76, "gamma": 98.27}, "sites": [["C", "2i", 0.0397, 0.3197, 0.304], ["C", "2i", 0.0431, 0.9662, 0.7688], ["C", "2i", 0.0457, 0.3224, 0.637], ["C", "2i", 0.0673, 0.4654, 0.3377], ["C", "2i", 0.0706, 0.4707, 0.6554], ["C", "2i", 0.0649, 0.3553, 0.8782], ["C", "2i", 0.1347, 0.1071, 0.253], ["C", "2i", 0.1372, 0.7552, 0.7178], ["C", "2i", 0.1455, 0.3264, 0.7755], ["C", "2i", 0.1595, 0.7503, 0.4178], ["C", "2i", 0.1769, 0.2492, 0.2895], ["C", "2i", 0.1546, 0.3572, 1.0031], ["C", "2i", 0.1801, 0.8983, 0.7548], ["C", "2i", 0.2223, 0.8959, 0.4665], ["C", "2i", 0.2454, 0.5489, 0.6679], ["C", "2i", 0.2898, 0.6772, 0.411], ["C", "2i", 0.3172, 0.2997, 0.7997], ["C", "2i", 0.3259, 0.3301, 0.0284], ["C", "2i", 0.4035, 0.3015, 0.925], ["H", "2i", 0.0702, 0.6263, 0.1402], ["H", "2i", 0.0739, 0.0771, 0.7955], ["H", "2i", 0.1076, 0.2646, 0.5611], ["H", "2i", 0.0892, 0.3778, 0.0812], ["H", "2i", 0.2402, 0.0521, 0.2431], ["H", "2i", 0.3145, 0.3082, 0.3087], ["H", "2i", 0.3177, 0.9535, 0.7699], ["H", "2i", 0.3804, 0.2743, 0.7205], ["H", "2i", 0.3956, 0.331, 0.1255], ["H", "2i", 0.4547, 0.3442, 0.5706], ["H", "2i", 0.466, 0.1713, 0.5247], ["O", "2i", 0.2413, 0.5335, 0.3604], ["O", "2i", 0.2715, 0.6888, 0.6993], ["O", "2i", 0.3748, 0.5012, 0.6505], ["N", "2i", 0.2793, 0.0169, 0.507], ["N", "2i", 0.4717, 0.7276, 0.4508], ["Br", "2i", 0.366, 0.7432, 0.0482]], "relaxed_in": "r²SCAN+rVV10", "starting_structure": "a measured one from the Crystallography Open Database"}, "ground_state": {"method": "r²SCAN+rVV10", "program": "dft", "energy_above_hull_meV_per_atom": 298, "magnetic_order": "none"}, "notes_on_the_results": {"notes": ["Without the coupling, neither edge is a threefold level that lies clear of the other bands, so no split-off energy is given.", "The remaining notes are on the crystal's structure and ground state.", "Its volume ends 8% smaller than in the measured structure from which it began. The calculation leaves out thermal and zero-point expansion."]}, "run_times": {"this_property": ["r²SCAN single point, 2 runs (72 atoms): 11 s (12 k-points) and 50 s (60 k-points) on 16 vCPUs (Intel Xeon).", "r²SCAN single point with band energies, 2 runs (72 atoms, 12 k-points): 17 s (bands at 22 k-points) and 42 s (bands at 64 k-points) on 16 vCPUs (Intel Xeon).", "r²SCAN+SOC single point with band energies (72 atoms, 12 k-points, with a search for the band edges over many further k-points): 38 s on 16 vCPUs (Intel Xeon).", "Together these used 42 vCPU-minutes."]}}